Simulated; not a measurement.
{"formula": "Cs2KPaSe4", "space_group": "P2/m", "property": "effective masses", "method": {"name": "r²SCAN+rVV10 without spin–orbit coupling or phonons, as the bare bands' conductivity masses, averaged over each edge's carriers at 300 K", "program": "The DFT code and BoltzTraP2 26.3.1"}, "notes": ["A carrier's mass is the harmonic mean over directions.", "The distance to the next band is the least at one k-point, among the states within 0.1 eV of the edge.", "Values are capped at 50 mₑ. A heavier mass is only rough, and the interpolation's noise can make it far too light.", "In reality an actinide's 5f bands are much changed by spin–orbit coupling and by correlation, which are left out, so the figures for any edge that is made of them are only a rough guide.", "Coordinates of k are in the reciprocal axes of the conventional cell.", "The remaining notes are on the crystal's structure and ground state.", "Few compounds of Pa have been made, so a missing competing phase is likelier than usual.", "The gap in r²SCAN+rVV10 is typically 20 to 30% too narrow, by our tests.", "With spin–orbit coupling a gap in r²SCAN+rVV10 is usually too narrow, so it needn't be nearer the real one than the gap without."], "caution": "Some of these results are doubtful; see the notes after them.", "values": {"electron_mass_mₑ": 7.3, "electron_masses_by_direction_mₑ": {"along b": 2.8, "along [101]": 22, "at 6° from [10−1]": "over 50"}, "electron_density_of_states_mass_mₑ": 13, "effective_density_of_conduction_states_at_300_K_per_cm3": 1.2e+21, "conduction_bottom_at": "zone-boundary point k = (0.5, 0.5, 0)", "distance_to_the_next_conduction_band_eV": 0.0, "hole_mass_mₑ": 1.2, "hole_masses_by_direction_mₑ": {"along b": 1.0, "along c": 1.0, "normal to the bc plane": 2.1}, "hole_density_of_states_mass_mₑ": 1.2, "effective_density_of_valence_states_at_300_K_per_cm3": 3.4e+19, "valence_top_at": "zone-boundary point k = (0.5, 0, −0.5)", "distance_to_the_next_valence_band_eV": 0.26}, "structure": {"cell": {"a": 7.917, "b": 4.377, "c": 8.568, "beta": 106.81}, "sites": [["Cs", "1a", 0, 0, 0], ["Cs", "1e", 0.5, 0.5, 0], ["K", "1f", 0, 0.5, 0.5], ["Pa", "1g", 0.5, 0, 0.5], ["Se", "2m", 0.2839, 0, 0.6907], ["Se", "2n", 0.3032, 0.5, 0.3151]], "relaxed_in": "r²SCAN+rVV10", "starting_structure": "a calculated one from the Alexandria database"}, "ground_state": {"method": "r²SCAN+rVV10", "program": "dft", "energy_above_hull_meV_per_atom": 0, "magnetic_order": "none"}, "notes_on_the_results": {"notes": ["Electrons, whose edge lies at the zone-boundary point k = (0.5, 0.5, 0): 2.75 mₑ along b, 22.1 along [101] and 830 at 6° from [10−1], with a harmonic mean of 7.30. Their density-of-states mass, with all bands and valleys, is 13.4 mₑ. Two bands meet at the edge, to within 5 meV."], "on_the_method": {"known_error": "We have no test on bands as narrow as its electrons', whose masses depend strongly on the functional, and whose real carriers often hop as small polarons."}}, "run_times": {"this_property": ["r²SCAN+rVV10 single point with band energies, 5 runs (8 atoms, 36 k-points): from 6 s (bands at 63 k-points) to 17 s (bands at 320 k-points) on 16 vCPUs, summing to 65 s.", "BoltzTraP2, band interpolation and Boltzmann transport (8 atoms, 7 bands, 398 irreducible k-points): 5 s on 4 vCPUs (AMD EPYC).", "Together these used 18 vCPU-minutes."]}}